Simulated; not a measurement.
{"formula": "Ba3Si6O12N2", "space_group": "P-3", "property": "phonon spectrum", "method": {"name": "harmonic phonons by finite displacements in r²SCAN", "program": "The DFT code for the forces and phonopy 4.13 for the interpolation, with our own scripts for the force constants and sums", "known_error": "In our tests of r²SCAN on insulators without moments, the highest optical frequency at Γ, without any longitudinal shift, was typically 1.3% from the measured one (91 crystals) and the entropy at 298 K 1.2% (62), with nine in ten within about 6 and 4%, but one soft polar mode was 30% too low."}, "notes": ["The force constants are from frozen waves at 4 distinct wavevectors, on a superlattice that is at least 12 Å across.", "The LO–TO splitting is from Born charges and ε∞ found by perturbation theory with r²SCAN.", "The optical frequencies at Γ are without the shift of the longitudinal modes.", "The sums over the modes are given whether or not the crystal survives to each temperature, and leave out anharmonicity and thermal expansion.", "An instability between the calculated wavevectors could be missed, as could a weak one to a uniform strain.", "The Debye temperature is that of a Debye spectrum with the same mean frequency, and can lie far from the usual one, which rests on the sound waves.", "The dispersion's lines are in the reciprocal axes of the conventional cell, and run from Γ up to the wave that doubles the primitive cell. A point with * is interpolated, which is least sure for the lowest branches, and can make a real mode imaginary. At ζ = 0 the longitudinal modes have their shift for that direction.", "The remaining notes are on the crystal's structure and ground state.", "The gap in r²SCAN is typically 20 to 30% too narrow, by our tests."], "structure": {"cell": {"a": 7.521, "c": 6.487}, "sites": [["Ba", "1a", 0, 0, 0], ["Ba", "2d", "1/3", "2/3", 0.102], ["Si", "6g", 0.1713, 0.4068, 0.6103], ["O", "6g", 0.0154, 0.3178, 0.4101], ["O", "6g", 0.0615, 0.3607, 0.8283], ["N", "2d", "1/3", "2/3", 0.5647]], "relaxed_in": "r²SCAN", "starting_structure": "a calculated one from the Materials Project"}, "values": {"has_imaginary_modes": false, "highest_frequency_cm-1": 1129, "optical_frequencies_at_gamma_cm-1": [71, 86, 86, 90, 90, 99, 106, 106, 144, 149, 149, 170, 176, 177, 177, 200, 200, 218, 223, 246, 278, 278, 279, 279, 297, 318, 318, 335, 358, 358, 378, 378, 409, 429, 429, 442, 471, 471, 480, 480, 504, 514, 568, 614, 666, 666, 715, 715, 742, 751, 905, 905, 932, 932, 950, 986, 986, 1002, 1002, 1003, 1017, 1017, 1039, 1039, 1054, 1057], "highest_longitudinal_frequency_at_gamma_cm-1": 1129, "frequencies_at_zone_boundary_cm-1": {"A": [55, 55, 56, 80, 80, 88, 88, 98, 98, 100, 126, 135, 142, 142, 162, 167, 177, 177, 202, 202, 207, 216, 260, 260, 276, 290, 290, 315, 322, 322, 328, 360, 360, 383, 383, 398, 428, 428, 438, 470, 470, 481, 481, 507, 527, 576, 612, 664, 664, 714, 714, 739, 766, 905, 905, 932, 932, 950, 987, 987, 1003, 1003, 1019, 1019, 1033, 1037, 1037, 1056, 1128], "M": [57, 61, 68, 70, 70, 88, 94, 98, 106, 113, 130, 146, 146, 166, 174, 184, 189, 213, 218, 230, 231, 247, 251, 260, 272, 283, 294, 295, 302, 310, 311, 320, 335, 381, 382, 397, 424, 434, 441, 460, 466, 501, 516, 522, 530, 590, 592, 646, 661, 717, 719, 748, 768, 903, 926, 939, 956, 957, 971, 990, 1002, 1012, 1020, 1028, 1028, 1036, 1045, 1066, 1069], "L": [60, 63, 68, 72, 77, 81, 99, 106, 110, 114, 125, 129, 142, 169, 172, 186, 197, 206, 215, 219, 232, 236, 254, 261, 264, 285, 287, 289, 298, 307, 321, 324, 344, 378, 391, 397, 415, 437, 440, 461, 463, 499, 516, 524, 529, 584, 589, 646, 654, 718, 720, 749, 774, 903, 924, 939, 955, 962, 968, 978, 996, 1008, 1012, 1012, 1035, 1057, 1060, 1060, 1077]}, "dispersion_cm-1": {"(ζ, 0, 0)": {"ζ = 0": [0, 0, 0, 71, 86, 90, 90, 99, 102, 106, 123, 144, 149, 149, 170, 176, 177, 177, 200, 203, 218, 223, 246, 278, 278, 279, 286, 297, 318, 318, 335, 358, 363, 378, 409, 409, 429, 429, 442, 471, 471, 480, 504, 514, 517, 568, 614, 666, 667, 715, 715, 742, 751, 905, 932, 932, 951, 973, 986, 986, 1002, 1003, 1012, 1017, 1039, 1039, 1054, 1057, 1064], "ζ = 1/4*": [35, 44, 68, 70, 80, 81, 94, 97, 105, 110, 132, 140, 147, 164, 169, 175, 181, 188, 204, 212, 229, 236, 254, 268, 273, 280, 292, 297, 309, 317, 323, 341, 350, 379, 397, 406, 421, 432, 440, 459, 469, 495, 512, 519, 526, 571, 612, 654, 659, 717, 727, 737, 760, 904, 929, 936, 953, 964, 976, 987, 1003, 1012, 1016, 1018, 1036, 1042, 1044, 1061, 1069], "ζ = 1/2": [57, 61, 68, 70, 70, 88, 94, 98, 106, 113, 130, 146, 146, 166, 174, 184, 189, 213, 218, 230, 231, 247, 251, 260, 272, 283, 294, 295, 302, 310, 311, 320, 335, 381, 382, 397, 424, 434, 441, 460, 466, 501, 516, 522, 530, 590, 592, 646, 661, 717, 719, 748, 768, 903, 926, 939, 956, 957, 971, 990, 1002, 1012, 1020, 1028, 1028, 1036, 1045, 1066, 1069]}, "(ζ, ζ, 0)": {"ζ = 0": [0, 0, 0, 71, 86, 90, 90, 99, 102, 106, 123, 144, 149, 149, 170, 176, 177, 177, 200, 203, 218, 223, 246, 278, 278, 279, 286, 297, 318, 318, 335, 358, 363, 378, 409, 409, 429, 429, 442, 471, 471, 480, 504, 514, 517, 568, 614, 666, 667, 715, 715, 742, 751, 905, 932, 932, 951, 973, 986, 986, 1002, 1003, 1012, 1017, 1039, 1039, 1054, 1057, 1064], "ζ = 1/3*": [59, 61, 61, 68, 84, 84, 99, 106, 106, 122, 136, 136, 163, 163, 165, 188, 198, 198, 225, 225, 232, 254, 254, 256, 275, 275, 292, 300, 307, 307, 310, 324, 324, 390, 390, 397, 404, 404, 435, 479, 479, 496, 521, 521, 527, 596, 596, 626, 688, 688, 740, 740, 771, 905, 931, 931, 951, 958, 983, 983, 1003, 1018, 1018, 1023, 1032, 1032, 1045, 1067, 1067], "ζ = 1/2": [57, 61, 68, 70, 70, 88, 94, 98, 106, 113, 130, 146, 146, 166, 174, 184, 189, 213, 218, 230, 231, 247, 251, 260, 272, 283, 294, 295, 302, 310, 311, 320, 335, 381, 382, 397, 424, 434, 441, 460, 466, 501, 516, 522, 530, 590, 592, 646, 661, 717, 719, 748, 768, 903, 926, 939, 956, 957, 971, 990, 1002, 1012, 1020, 1028, 1028, 1036, 1045, 1066, 1069]}, "(0, 0, ζ)": {"ζ = 0": [0, 0, 0, 72, 86, 86, 90, 90, 99, 106, 106, 149, 149, 170, 176, 177, 177, 193, 200, 200, 218, 224, 246, 278, 278, 279, 279, 305, 318, 318, 335, 358, 358, 378, 378, 409, 429, 429, 442, 471, 471, 480, 480, 504, 520, 568, 614, 666, 666, 715, 715, 742, 768, 905, 905, 932, 932, 951, 986, 986, 1002, 1002, 1017, 1017, 1034, 1039, 1039, 1054, 1129], "ζ = 1/4*": [37, 37, 58, 74, 84, 84, 89, 89, 100, 103, 103, 146, 146, 163, 168, 177, 177, 183, 201, 201, 205, 228, 260, 268, 268, 286, 286, 306, 320, 320, 336, 359, 359, 380, 380, 403, 428, 428, 440, 470, 470, 481, 481, 506, 524, 572, 613, 665, 665, 714, 714, 741, 767, 905, 905, 932, 932, 950, 986, 986, 1002, 1002, 1018, 1018, 1034, 1038, 1038, 1055, 1128], "ζ = 1/2": [55, 55, 56, 80, 80, 88, 88, 98, 98, 100, 126, 135, 142, 142, 162, 167, 177, 177, 202, 202, 207, 216, 260, 260, 276, 290, 290, 315, 322, 322, 328, 360, 360, 383, 383, 398, 428, 428, 438, 470, 470, 481, 481, 507, 527, 576, 612, 664, 664, 714, 714, 739, 766, 905, 905, 932, 932, 950, 987, 987, 1003, 1003, 1019, 1019, 1033, 1037, 1037, 1056, 1128]}}, "density_of_states": {"bin_width_cm-1": 100, "percent_of_modes": [10, 15, 15, 11, 10, 6, 4, 6, 0, 11, 12, 0]}, "mean_frequency_cm-1": 480, "mean_frequency_by_element_cm-1": {"Ba": 91, "Si": 580, "O": 490, "N": 702}, "debye_temperature_of_the_mean_frequency_K": 921, "widest_gap_cm-1": 128, "branch_groups": [{"branches": 33, "range_cm-1": [0, 363], "kinetic_energy_percent": {"O": 53, "Ba": 27, "Si": 16}}, {"branches": 6, "range_cm-1": [377, 443], "kinetic_energy_percent": {"O": 64, "Si": 33}}, {"branches": 6, "range_cm-1": [451, 531], "kinetic_energy_percent": {"O": 57, "Si": 27, "N": 16}}, {"branches": 8, "range_cm-1": [568, 775], "kinetic_energy_percent": {"Si": 56, "O": 36}}, {"branches": 16, "range_cm-1": [903, 1129], "kinetic_energy_percent": {"O": 52, "Si": 28, "N": 20}}], "zero_point_energy_meV_per_atom": 89.3, "vibrational_free_energy_meV_per_atom": {"50 K": 89, "100 K": 87, "200 K": 79, "298 K": 64, "600 K": -14, "1000 K": -168}, "vibrational_entropy_J_per_K_mol_atoms": {"50 K": 1.6, "100 K": 5.0, "200 K": 11.8, "298 K": 17.6, "600 K": 31.0, "1000 K": 42.6}, "isochoric_heat_capacity_J_per_K_mol_atoms": {"50 K": 3.1, "100 K": 7.1, "200 K": 12.7, "298 K": 16.3, "600 K": 21.6, "1000 K": 23.6}, "isochoric_specific_heat_at_298_K_J_per_g_K": 0.469, "mean_on_site_force_constant_N_per_m": {"Ba": 81, "Si": 717, "O": 320, "N": 483}, "rms_displacement_along_one_axis_at_298_K_Å": {"Ba": 0.095, "Si": 0.068, "O": 0.091, "N": 0.078}, "rms_displacement_along_one_axis_at_0_K_Å": {"Ba": 0.039, "Si": 0.041, "O": 0.058, "N": 0.051}, "rms_displacement_by_axis_at_298_K_Å": {"Ba": {"c": 0.095, "perpendicular to c": 0.096}, "Si": {"c": 0.073, "perpendicular to c": 0.065}, "O": {"c": 0.086, "perpendicular to c": 0.093}, "N": {"c": 0.1, "perpendicular to c": 0.065}}}, "ground_state": {"method": "r²SCAN", "program": "dft", "energy_above_hull_meV_per_atom": 0, "magnetic_order": "none"}, "notes_on_the_results": {"notes": ["The zone's boundary is listed only where a wave doubles the cell. The softest mode there has 95% of its kinetic energy on Ba, and moves the atoms mostly perpendicular to c. Ba moves furthest."]}, "run_times": {"this_property": ["r²SCAN single point (23 atoms, 48 k-points): 22 s on 4 vCPUs (AMD EPYC).", "r²SCAN single point, 108 runs: from 8 s (23 atoms, 48 k-points) to 35 s (46 atoms, 24 k-points) on 16 vCPUs (AMD EPYC), summing to 33 min.", "r²SCAN DFPT permittivity and Born charges with their ground state (23 atoms, 36 k-points, further k-points of its own for the field's response): 14 s on 16 vCPUs (AMD EPYC).", "phonopy, phonon spectrum and thermal properties from given force constants (23 atoms): 8 s on 4 vCPUs (AMD EPYC).", "phonopy, phonon density of states from given force constants (23 atoms): 4 s on 4 vCPUs (AMD EPYC).", "phonopy, phonon dispersion from given force constants (23 atoms): 2 s on 4 vCPUs (AMD EPYC).", "Together these used 9.0 vCPU-hours."]}}